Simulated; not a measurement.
{"formula": "Ti3Se4", "space_group": "C2/m", "property": "electron–phonon coupling and superconductivity", "method": {"name": "An attempt at harmonic phonons and their coupling to the electrons by linear response in r²SCAN, without spin–orbit coupling, and then at the isotropic Eliashberg equations, with an assumed μ* of 0.13, the conventional value (arXiv:cond-mat/9604124), which we take at the phonons' root mean square energy", "program": "dft", "known_error": "In our tests on 39 superconductors it gave 0.3 to 5.5 times the measured transition temperature, and typically 1.3 times, on 20 its λ was typically 1.5 times the value inferred from experiment, and a few metals that hardly superconduct, or don't, got transitions of up to 12 K."}, "notes": ["Spin fluctuations are left out, and if they are strong here they would lower the transition, or remove it.", "The remaining notes are on the crystal's structure and ground state.", "A real form can lie above another if it is made at high pressure or temperature. DFT can also misrank two forms, as r²SCAN puts rutile above anatase, and hcp Co above bcc.", "Without a U, r²SCAN can turn an insulating sulfide or selenide with moments into a metal, as r²SCAN did GaV₄S₈ in our tests, though most such metals had no gap in HSE06 either.", "r²SCAN can give a metal moments that are too large, or that the real one lacks, and can choose the wrong order."], "caution": "Some of these results are doubtful; see the notes after them.", "values": {"electron_phonon_coupling_lambda": null, "superconducting_temperature_K": null}, "structure": {"cell": {"a": 13.638, "b": 3.614, "c": 6.459, "beta": 117.57}, "sites": [["Ti", "2a", 0, 0, 0], ["Ti", "4i", 0.2523, 0, 0.2944], ["Se", "4i", 0.1133, 0, 0.4523], ["Se", "4i", 0.3656, 0, 0.0292]], "relaxed_in": "r²SCAN", "starting_structure": "a calculated one from the Materials Project"}, "ground_state": {"method": "r²SCAN", "program": "dft", "energy_above_hull_meV_per_atom": 10, "magnetic_order": "antiferromagnetic", "kind_of_order_is_decided_in_this_method": false}, "notes_on_the_results": {"notes": ["No value is given. The ground state has moments, which a run in PBEsol didn't keep, and this calculation is of the crystal without them.", "The run's numbers follow all the same. They may be far off.", "The DFT code relaxed the crystal again in r²SCAN, where its volume is 2.7% smaller and its cell's proportions change by 2%. Linear response gave its harmonic phonons and their coupling to the electrons, on a mesh that stands for a supercell 11 Å wide. The electrons' smearing of 0.4 eV, with which the phonons were calculated, can hide a weak charge-density wave. For the sums over the Fermi surface, the phonons and their coupling were interpolated onto a much denser mesh.", "Coupling: λ = 0.68, with 0.79 states per eV per atom at r²SCAN's Fermi level. The phonons that couple have a logarithmic mean of 14.8 meV and a root mean square of 18.3 meV, so λ⟨ω²⟩ = 227 meV². That product goes inversely as the mass of the atoms that move, so it weighs light atoms most, and compares the strength of scattering only between crystals of like masses. The highest phonon is 38.3 meV.", "Phonons under 13.5 meV give half of λ. By wavevector, the 41% of the zone that couples most strongly gives half. The three lowest of the 21 branches give 38%. By the atoms that move, Ti gives 0.28 and Se gives 0.40.", "Transition: the isotropic Eliashberg equations give 3.8 K with an assumed repulsion of μ* = 0.13 at the phonons' root mean square energy, 5.2 K with 0.10 and 2.6 K with 0.16. McMillan's formula gives 4.2 K, and Allen and Dynes's 4.3 K.", "The anisotropic equations, which let the gap vary over the Fermi surface as it can in a clean crystal, and follow the density of states away from the Fermi level, give 4.0 K. At a quarter of that temperature, the middle 90% of the states at the Fermi level have gaps of 0.46 to 0.73 meV, a spread of 45% of their mean.", "The coupling makes the electrons 1 + λ = 1.68 times as heavy, and with that their heat capacity over the temperature is γ = 21.82 mJ/(mol K²) per formula unit. The bands alone give a plasma energy of E = 2.2 eV and a Fermi speed of v = 0.21 × 10⁶ m/s, in the mean over directions. Without defects, the London penetration depth is then ħc√(1 + λ)/E = 118 nm. Mitrović's fit gives a superconducting gap of Δ = 0.588 meV for the isotropic transition, and so a coherence length of ħv/(πΔ(1 + λ)) = 44.9 nm.", "With an eighth of the points on the mesh for the Fermi surface, λ comes out 7% lower, and the transition 0.8 K lower. That is usually mostly the coarser mesh's own error, and no error bar. The full mesh's density of states is within 3% of the converged one. The phonons' own mesh wasn't refined. At q = (0.5, 0.5, 0), q = (0.5, 0.5, −0.5), q = (1, 0, 0) and q = (1, 0, −0.5) in the reciprocal axes of the cell that is given, where a distortion would double the primitive cell, the phonons are merely interpolated, so an instability there could be missed.", "The remaining notes are on the crystal's structure and ground state.", "The crystal lies 10 meV per atom above another structure of this formula, one from the Materials Project in space group P6_3/m.", "The magnetic order is undecided, since the lowest states are too close to rank with confidence."]}, "run_times": {"this_property": ["r²SCAN single point (7 atoms, 64 k-points): 7 s on 4 vCPUs (AMD EPYC).", "r²SCAN single point (7 atoms, 768 k-points): 11 s on 16 vCPUs (AMD EPYC).", "r²SCAN relaxation (7 atoms, 288 k-points, 6 steps): 13 s on 16 vCPUs (AMD EPYC).", "r²SCAN DFPT electron–phonon coupling with its ground state, Boltzmann resistivity and Eliashberg equations (7 atoms, 270 k-points, 10-point q-mesh, 5,120-point fine k- and q-mesh): 2.4 h on 60 vCPUs (Intel Xeon).", "Together these used 142 vCPU-hours."]}}